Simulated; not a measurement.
{"formula": "TiCo3", "space_group": "P6_3/mmc", "property": "relaxed structure and formation energy", "method": {"name": "r²SCAN", "program": "dft", "known_error": "On magnetic metals in our tests, it missed measured formation enthalpies by 0.08 eV per atom and volumes by 2% on average. Its competing phases and elements may have used any of our builds. Put on one zero, their energies agreed within 0.13 meV per atom in nine of ten, but about one magnetic run in fifty ended in another state."}, "notes": ["A learned potential took the relaxation's first steps, and DFT finished it. No distortion of lower symmetry was looked for, except any that an order of spins or orbitals brings, so the crystal may be unstable against one.", "The hull is built from a list of measured and predicted phases of these elements, in the same method. Most of those were relaxed by a learned potential and then loosely by DFT, which in a few left the potential's cell as it was.", "In our tests the cohesive energies of 22 transition metals missed by 0.4 eV per atom on average, and a compound carries its elements' errors in proportion.", "The states at the Fermi level are averaged over about 0.1 eV.", "The formation energy is relative to ω-Ti (lower in r²SCAN than its usual form) and ferromagnetic fcc Co (lower in r²SCAN than its usual form).", "The relaxed crystal is itself among the listed phases, one from the Materials Project.", "r²SCAN puts the magnetic metals Cr, Fe and Co too low in energy beside many of their compounds, so one that has been made can seem unstable, most of all where that element is among its competing phases. In our tests, the formation energies of CoSb, Co₂P, Zr₂Co, HfCo₂, FeGe, FeSi and Cr₃Si lay about 0.1 to 0.2 eV per atom above measured ones, but those of Pt's alloys with Cr or Fe (CrPt₃, FePt, FePt₃ and Fe₃Pt) lay about as far below.", "r²SCAN can give a metal moments that are too large, or that the real one lacks, and can choose the wrong order."], "structure": {"cell": {"a": 5.036, "c": 4.24}, "sites": [["Ti", "2c", "1/3", "2/3", 0.25], ["Co", "6h", 0.8382, 0.6764, 0.25]], "relaxed_in": "r²SCAN", "before_relaxation": {"source": "a calculated one from the Open Quantum Materials Database", "space_group": "P6_3/mmc", "cell": {"a": 5.094, "c": 4.116}, "sites": [["Ti", "2c", "1/3", "2/3", 0.25], ["Co", "6h", 0.8373, 0.6746, 0.25]]}}, "values": {"formation_energy_eV_per_atom": -0.107, "energy_above_hull_meV_per_atom": 97, "cohesive_energy_eV_per_atom": 4.82, "band_gap_eV": 0.0, "states_at_fermi_level_per_eV_per_atom": 1.06, "unenhanced_sommerfeld_coefficient_mJ_per_K2_per_mol_of_atoms": 2.5, "density_g_per_cm3": 8.01, "volume_Å3_per_atom": 11.64, "magnetic_order": "ferrimagnetic", "kind_of_order_is_decided_in_this_method": true, "net_moment_μB_per_formula_unit": 3.19, "dimensions_of_bonding": 3, "is_polar": false, "nearest_neighbours_Å": {"Co–Co": 2.44, "Ti–Co": 2.52}, "neighbours": {"Ti": "12 Co (6 at 2.52 and 6 at 2.59 Å) [anticuboctahedron]", "Co": "8 Co (2 at 2.44, 4 at 2.55 and 2 at 2.59 Å) and 4 Ti (2 at 2.52 and 2 at 2.59 Å) [anticuboctahedron]"}, "shortest_distances_of_other_pairs_Å": {"Ti–Ti": 3.6}, "lowest_mixture_of_other_formulas": [{"formula": "TiCo", "space_group": "Pm-3m", "share_of_atoms": 0.5, "formation_energy_eV_per_atom": -0.408, "structure_is_from": "the Materials Project"}, {"formula": "Co", "share_of_atoms": 0.5}], "energy_above_that_mixture_meV_per_atom": 97}, "measured": ["Measured on TiCo3 (Pm-3m): volume 11.80 Å³/atom (diffraction).", "Measured on TiCo3 (Pm-3m): volume 11.38 Å³/atom (diffraction)."], "notes_on_the_results": {"notes": ["Another structure of this formula, a measured one (COD 1523987) in space group Pm-3m, lies 53 meV per atom below the crystal. That structure has a formation energy of −0.160 eV per atom and 11.5 Å³ per atom, and is listed with 4 atoms in its primitive cell. On its own mesh of k-points, that structure's gap is zero in r²SCAN."]}, "run_times": {"relaxation_and_ground_state": ["The learned potential PET-OMat, first guess at the structure, which DFT may not use (8 atoms): 7 s on 4 vCPUs (AMD EPYC).", "r²SCAN single point, 2 runs (8 atoms, spin-polarised): 31 s (150 k-points) and 38 s (576 k-points, light settings) on 4 vCPUs (Intel Xeon).", "r²SCAN relaxation, 5 runs (spin-polarised): from 8 s (8 atoms, 576 k-points, 7 steps) to 36 s (8 atoms, 576 k-points, 10 steps) on 16 vCPUs, summing to 2.1 min.", "r²SCAN single point, 25 runs (8 atoms): from 7 s (576 k-points, light settings) to 71 s (576 k-points, spin-polarised, light settings) on 4 vCPUs (Intel Xeon), summing to 17 min.", "r²SCAN single point, 9 runs (spin-polarised): from 13 s (16 atoms, 320 k-points, light settings) to 54 s (16 atoms, 600 k-points) on 16 vCPUs, summing to 4.0 min.", "r²SCAN single point with band energies (8 atoms, 1,200 k-points, bands at 209 k-points, spin-polarised): 28 s on 16 vCPUs (Intel Xeon).", "Together these used 3.0 vCPU-hours."]}}